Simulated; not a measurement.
{"formula": "MgHf2Nb", "space_group": "P4/mmm", "property": "optical response and colour of a metal", "method": {"name": "r²SCAN", "program": "dft", "known_error": "In our tests on 21 metals, its reflectance near 633 nm missed the measured one by 4 percentage points in the median, but by 19 to 28 in copper, TiN and AuAl₂, and in an earlier test by 38 in VN."}, "notes": ["The spectrum is that of independent particles, without local fields or spin–orbit coupling. The free electrons' damping isn't calculated, but taken as 0.1 eV. The transitions between bands are smeared by 0.1 eV, and their lifetimes, which would smooth peaks and dips, are left out.", "A reflectance is a flat surface's at normal incidence, and the colour is that of its mirror reflection in daylight. They and ε are means over polarisations. The film is free-standing and has that mean ε, and the sunlight is AM1.5G. The sphere is far smaller than the wavelength, and a value for a range is a mean over photon energy. The dip is the lowest clear local minimum from 390 to 750 nm, and its place is only rough.", "The lowest plasmon is taken as the first energy at which ε₁ rises through zero with an ε₂ under 2, or under 5 if that zero is sharp. The strongest peak of energy loss can lie far higher. Over 8 eV ε₁ often grazes zero, so the plasmon can be many eV wide, and another zero could have counted. Its energy hasn't been tested against measurement."], "structure": {"cell": {"a": 3.457, "c": 7.057}, "sites": [["Mg", "1a", 0, 0, 0], ["Hf", "2h", 0.5, 0.5, 0.2752], ["Nb", "1b", 0, 0, 0.5]], "relaxed_in": "r²SCAN", "starting_structure": "a calculated one from the Alexandria database"}, "values": {"unscreened_plasma_energy_of_free_electrons_eV": 4.45, "least_unscreened_plasma_energy_over_polarisations_eV": 3.83, "polarisation_of_plasmon_and_onset": "across c", "lowest_plasmon_eV": 16.39, "interband_onset_eV": null, "reflectance_percent": {"450 nm": 47, "550 nm": 50, "633 nm": 50, "650 nm": 50}, "permittivity_at_633_nm": {"ε1": 1.9, "ε2": 17}, "dip_in_reflectance": {"wavelength_nm": 430, "reflectance_percent": 46}, "interband_ε2": {"0.5 eV": 54, "0.75 eV": 30, "1 eV": 29, "1.25 eV": 24, "1.5 eV": 23, "2 eV": 17, "3 eV": 15, "5 eV": 11}, "colour_CIELAB": {"L*": 76, "a*": -1, "b*": 3, "C*": 3}, "sunlight_absorbed_by_an_opaque_piece_percent": 43, "daylight_through_a_10_nm_film_percent": 25, "width_of_hyperbolic_range_eV": 0.0, "absorption_of_a_small_sphere_in_water_um2_per_um3": {"400 to 700 nm": 15, "700 to 1350 nm": 6.0}, "mean_interband_ε2_from_800_to_2500_nm": 29}, "ground_state": {"method": "r²SCAN", "program": "dft", "energy_above_hull_meV_per_atom": 97, "magnetic_order": "none"}, "notes_on_the_results": {"notes": ["The free electrons' plasma energy is 4.45 eV (4.7 across c and 3.8 along c). The plasmon is given for light polarised across c, where the crystal conducts best. That polarisation's ε₁ first rises through zero at 1.88 eV, but with an ε₂ of 17 that is too damped to count as a plasmon. The lowest zero that is sharp, or has little loss, is the plasmon at 16.39 eV.", "For light polarised across c, the ε₂ of the transitions between bands is already over 1 at 0.3 eV, the lowest energy that is looked at, so no onset is given. A clear window, in which it stays under 1 just above the plasmon, is looked for only where the plasmon lies under 5 eV.", "At 633 nm, depending on the polarisation, it reflects 51% across c and 48% along c, a contrast of 3 points.", "The absorption of a small sphere of it in water has no strong, clear peak between 0.5 and 5 eV, but rises to 49 μm² per μm³ by 5 eV. The sphere's plasmon needs ε₁ near −3.5 and a small ε₂.", "From 1.08 eV to 1.55 eV, ε₁ is negative for one polarisation and positive for another, and that is the widest of several such stretches. But to count as hyperbolic it has to be larger in size than ε₂ in both, and no such range is 0.05 eV wide. Within that stretch it comes nearest at 1.32 eV, where ε is −8.0 + 24i across c and 7.7 + 24i along c."]}, "run_times": {"this_property": ["r²SCAN single point with independent-particle optics (4 atoms, 648 k-points, 324-point k-mesh for the optics, 79 bands, k·p interpolation between the k-points): 21 s on 4 vCPUs (AMD EPYC)."]}}